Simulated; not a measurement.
{"formula": "MgV4O4(PO4)4", "space_group": "P-1", "property": "relaxed structure and formation energy", "method": {"name": "r²SCAN+U (U = 1 eV on V)", "program": "dft", "known_error": "On oxides and halides with a U in our tests, it missed measured formation enthalpies by 0.03 eV per atom and volumes by 1% on average. Its competing phases and elements may have used any of our builds. Put on one zero, their energies agreed within 0.13 meV per atom in nine of ten, but about one magnetic run in fifty ended in another state."}, "notes": ["A learned potential took the relaxation's first steps, and DFT finished it. No distortion of lower symmetry was looked for, except any that an order of spins or orbitals brings, so the crystal may be unstable against one.", "The hull is built from a list of measured and predicted phases of these elements, in the same method. Most of those were relaxed by a learned potential and then loosely by DFT, which in a few left the potential's cell as it was.", "The energies of the metals with a U, and of O₂, F₂ and Cl₂, each have a shift that is fitted to measured formation enthalpies.", "A label such as V1 counts that element's sites, in the structure's order.", "The formation energy is relative to hcp Mg, V's fitted energy, black P (measured enthalpies usually start from red P or else from white P, which lies higher) and O₂'s fitted energy.", "In our tests on six oxides and oxyhalides of Ti or V with one d electron, the gap in r²SCAN with a U was 0.1 to 0.7 eV too narrow in three, but about 0.8 too wide in the three whose measured gaps are only 0.1 to 0.2 eV.", "r²SCAN+U can choose the wrong magnetic order, or give one to a crystal that really has none.", "A U can give moments to a compound with one d electron that really has none, as it does the metal SrVO₃, and VO₂, whose ions really pair."], "caution": "Some of these results are doubtful; see the notes after them.", "values": {"formation_energy_eV_per_atom": -2.458, "energy_above_hull_meV_per_atom": 64, "band_gap_eV": 1.03, "density_g_per_cm3": 3.43, "volume_Å3_per_atom": 11.21, "magnetic_order": "ferromagnetic", "kind_of_order_is_decided_in_this_method": false, "net_moment_μB_per_formula_unit": 2.0, "dimensions_of_bonding": 3, "is_polar": false, "nearest_neighbours_Å": {"P–O": 1.51, "V–O": 1.66, "Mg–O": 2.0}, "neighbours": {"Mg": "6 O (2 at 2.00, 2 at 2.04 and 2 at 2.08 Å) [MgO₆ octahedron, angles 78 to 102°]", "V1": "6 O (2 at 1.78 and 4 at 2.03 Å, the nearest two 180° apart) [VO₆ octahedron, uneven bonds, angles 83 to 97°]", "V2": "6 O (2 at 1.85, 2 at 1.94 and 2 at 1.95 Å) [VO₆ octahedron]", "V3": "6 O (1 at 1.66 and 5 at 1.87 to 2.02 Å) [VO₆ octahedron, uneven bonds, angles 81 to 99°]", "P1 and P2": "4 O at 1.51 to 1.54 Å", "O1, O3, O4, O5, O7 and O8": "1 P at 1.51 to 1.54 Å and 1 V at 1.85 to 1.95 Å (P–O–V 138 to 156°)", "O2 and O6": "1 P at 1.54 Å, 1 V at 2.03 Å and 1 Mg at 2.00 to 2.04 Å", "O9": "2 V at 1.66 and 1.94 Å (150° apart)", "O10": "2 V at 1.78 and 2.02 Å and 1 Mg at 2.08 Å"}, "shortest_distances_of_other_pairs_Å": {"Mg–V": 2.59, "V–V": 3.48}, "lowest_mixture_of_other_formulas": [{"formula": "Mg(VO)2(PO4)2", "space_group": "P2_1/c", "share_of_atoms": 0.517, "formation_energy_eV_per_atom": -2.638, "structure_is_by_analogy": true}, {"formula": "VO(PO4)", "space_group": "P4/n", "share_of_atoms": 0.483, "formation_energy_eV_per_atom": -2.397, "structure_is_from": "the Materials Project"}], "energy_above_that_mixture_meV_per_atom": 64}, "structure": {"cell": {"a": 5.182, "b": 7.191, "c": 10.008, "alpha": 70.08, "beta": 76.36, "gamma": 69.27}, "sites": [["Mg", "1a", 0, 0, 0], ["V", "1d", 0.5, 0, 0], ["V", "1g", 0, 0.5, 0.5], ["V", "2i", 0.4805, 0.2537, 0.2596], ["P", "2i", 0.1206, 0.9409, 0.3169], ["P", "2i", 0.1317, 0.4493, 0.8142], ["O", "2i", 0.1281, 0.7291, 0.4265], ["O", "2i", 0.1636, 0.2414, 0.9316], ["O", "2i", 0.1674, 0.4102, 0.1601], ["O", "2i", 0.1934, 0.416, 0.6657], ["O", "2i", 0.1826, 0.9214, 0.6719], ["O", "2i", 0.2144, 0.9133, 0.1648], ["O", "2i", 0.3148, 0.0282, 0.3516], ["O", "2i", 0.3377, 0.5449, 0.8351], ["O", "2i", 0.33, 0.348, 0.3982], ["O", "2i", 0.3999, 0.8692, 0.9076]], "relaxed_in": "r²SCAN+U (U = 1 eV on V)", "before_relaxation": {"source": "a calculated one from the Alexandria database", "space_group": "P-1", "cell": {"a": 5.275, "b": 7.341, "c": 10.18, "alpha": 70.22, "beta": 75.94, "gamma": 69.13}, "sites": [["Mg", "1a", 0, 0, 0], ["V", "1d", 0.5, 0, 0], ["V", "1g", 0, 0.5, 0.5], ["V", "2i", 0.4804, 0.2502, 0.2591], ["P", "2i", 0.1147, 0.9415, 0.3152], ["P", "2i", 0.1262, 0.4508, 0.8131], ["O", "2i", 0.1457, 0.7315, 0.4184], ["O", "2i", 0.1709, 0.2402, 0.9231], ["O", "2i", 0.1764, 0.4225, 0.1574], ["O", "2i", 0.1758, 0.4272, 0.6617], ["O", "2i", 0.1926, 0.9301, 0.6715], ["O", "2i", 0.2064, 0.9259, 0.1605], ["O", "2i", 0.2948, 0.0415, 0.3462], ["O", "2i", 0.323, 0.5506, 0.8307], ["O", "2i", 0.3284, 0.3462, 0.3999], ["O", "2i", 0.4015, 0.8657, 0.9087]]}}, "notes_on_the_results": {"notes": ["The lowest orders that were compared lie within 1 meV per magnetic atom of each other, so in this method the crystal would order only below about 10 K, if at all, unless other pairs of spins couple more strongly.", "Through its 6 O, Mg shares faces with 2 V, and corners with 2 V and 4 P. Through its 6 O, V1 shares faces with 2 Mg, and corners with 2 V (V–O–V 143°) and 4 P. Through its 6 O, V2 shares corners with 2 V (V–O–V 150°) and 4 P. Through its 6 O, V3 shares corners with 1 Mg, 2 V (V–O–V 143 to 150°) and 4 P. Through its 4 O, each P shares corners with 1 Mg and 4 V.", "No other structure of this formula was found to lie lower.", "The magnetic order is undecided, since the lowest states are too close to rank with confidence.", "The gap depends on the order: in r²SCAN+U and on the same k-points, another state, with opposed spins and no net moment, has a gap that is 0.09 eV wider.", "Occupations of the d shells' natural orbitals, out of 1 for each spin, with U = 1 eV on V: V1, majority 0.99, 0.37, 0.31, 0.25, 0.23 and minority 0.32, 0.23, 0.22, 0.20, 0.08; V2, majority 0.95, 0.33, 0.28, 0.25, 0.22 and minority 0.29, 0.27, 0.19, 0.17, 0.11; V3, majority 0.38, 0.34, 0.33, 0.30, 0.23 and minority 0.37, 0.33, 0.29, 0.28, 0.22.", "The electrons with a U may settle in several states, and this is the lowest that a search found in this cell.", "Whether the band gap is direct is left open, since the calculated cell is nearly 2 copies of a smaller one, whose bands it folds together."]}, "run_times": {"relaxation_and_ground_state": ["The learned potential PET-OMat, first guess at the structure, which DFT may not use (29 atoms): 16 s on 4 vCPUs (AMD EPYC).", "r²SCAN+U single point, 26 runs (spin-polarised): from 6 s (29 atoms, 18 k-points, light settings) to 93 s (58 atoms, 72 k-points) on 16 vCPUs (AMD EPYC), summing to 12 min.", "r²SCAN+U single point (29 atoms, 30 k-points, light settings): 18 s on 4 vCPUs (AMD EPYC).", "r²SCAN+U search for the lowest filling of the orbitals, 2 runs (29 atoms, 8 k-points, spin-polarised, light settings): 29 to 87 s each on 4 vCPUs (AMD EPYC).", "r²SCAN+U relaxation (29 atoms, 30 k-points, spin-polarised, 9 steps): 37 s on 16 vCPUs (AMD EPYC).", "r²SCAN+U single point with band energies, 2 runs (29 atoms, 144 k-points, spin-polarised): 57 s (bands at 60 k-points) and 60 s (bands at 115 k-points) on 16 vCPUs (AMD EPYC).", "Together these used 4.1 vCPU-hours."]}}